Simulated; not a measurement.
{"formula": "Sc3Cu2Al7", "space_group": "R-3m", "property": "electric field gradients and quadrupole couplings", "method": {"name": "r²SCAN", "program": "dft", "known_error": "In our tests on 74 crystals, 83 quadrupole couplings of various elements lay typically 10% from the measured ones, and within 25% four times in five, though small ones can be far off."}, "notes": ["The gradients are for atoms at rest. Vzz is the tensor's principal value of largest size. A coupling is the size of eQVzz/h, for the isotope's tabulated quadrupole moment Q (Stone, IAEA, INDC(NDS)-0833, 2021). A site's number counts its element's sites in the structure's order."], "structure": {"cell": {"a": 5.309, "c": 24.702}, "sites": [["Sc", "3a", 0, 0, 0], ["Sc", "6c", 0, 0, 0.143], ["Cu", "6c", 0, 0, 0.3348], ["Al", "3b", 0, 0, 0.5], ["Al", "18h", 0.1638, 0.8362, 0.2535]], "relaxed_in": "r²SCAN", "starting_structure": "a calculated one from the Alexandria database"}, "values": {"sites": {"Sc1": {"Vzz_1e21_V_per_m2": 0.26, "asymmetry": 0.0, "isotope": "45Sc", "quadrupole_coupling_size_MHz": 1.39, "highest_NQR_line_MHz": 0.297}, "Sc2": {"Vzz_1e21_V_per_m2": 0.6, "asymmetry": 0.0, "isotope": "45Sc", "quadrupole_coupling_size_MHz": 3.21, "highest_NQR_line_MHz": 0.687}, "Cu": {"Vzz_1e21_V_per_m2": -0.55, "asymmetry": 0.0, "Vzz_axis": "along c", "isotope": "63Cu", "quadrupole_coupling_size_MHz": 2.94, "highest_NQR_line_MHz": 1.47}, "Al1": {"Vzz_1e21_V_per_m2": 0.51, "asymmetry": 0.0, "isotope": "27Al", "quadrupole_coupling_size_MHz": 1.8, "highest_NQR_line_MHz": 0.54}, "Al2": {"Vzz_1e21_V_per_m2": -0.5, "asymmetry": 0.2, "isotope": "27Al", "quadrupole_coupling_size_MHz": 1.77, "highest_NQR_line_MHz": 0.526}}}, "ground_state": {"method": "r²SCAN", "program": "dft", "energy_above_hull_meV_per_atom": 16, "magnetic_order": "none"}, "notes_on_the_results": {"notes": ["By Löwdin's projections, Cu's d orbitals hold 9.72 electrons, and dxy + dx²−y² − (dxz + dyz)/2 − dz² is +0.05, with z along the axis of Vzz. These counts move charge from anions to cations, so they compare only between sites with like neighbours, and to about 0.03 electron. A positive imbalance makes Vzz more positive, but uneven p orbitals, which aren't counted, often outweigh it.", "At Sc1, Sc2, Al1 and Al2, a coarser mesh of k-points may change the gradient by up to a quarter, or by 0.04 × 10²¹ V/m² where it is small."]}, "run_times": {"this_property": ["r²SCAN single point with electric field gradients (12 atoms, 1,323 k-points): 9 s on 16 vCPUs (AMD EPYC).", "r²SCAN single point with electric field gradients (12 atoms, 500 k-points): 14 s on 4 vCPUs (AMD EPYC).", "r²SCAN single point (12 atoms, 500 k-points): 17 s on 4 vCPUs (AMD EPYC).", "Together these used 4.5 vCPU-minutes."]}}